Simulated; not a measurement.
{"formula": "LiGeBS4", "space_group": "I-4", "property": "relaxed structure and formation energy", "method": {"name": "r²SCAN", "program": "dft", "known_error": "On compounds other than oxides and halides in our tests, it missed measured formation enthalpies by 0.06 eV per atom and volumes by 1.6% on average. Its competing phases and elements may have used any of our builds. Put on one zero, their energies agreed within 0.13 meV per atom in nine of ten, but about one magnetic run in fifty ended in another state."}, "notes": ["A learned potential took the relaxation's first steps, and DFT finished it. No distortion of lower symmetry was looked for, except any that an order of spins or orbitals brings, so the crystal may be unstable against one.", "The hull is built from a list of measured and predicted phases of these elements, in the same method. Most of those were relaxed by a learned potential and then loosely by DFT, which in a few left the potential's cell as it was.", "Our list of phases has no other structure of this formula, so none was compared.", "The gap in r²SCAN is typically 20 to 30% too narrow, by our tests."], "structure": {"cell": {"a": 5.559, "c": 8.654}, "sites": [["Li", "2a", 0, 0, 0], ["Ge", "2b", 0, 0, 0.5], ["B", "2c", 0, 0.5, 0.25], ["S", "8g", 0.1997, 0.2718, 0.3588]], "relaxed_in": "r²SCAN", "before_relaxation": {"source": "a calculated one from the Open Quantum Materials Database", "space_group": "I-4", "cell": {"a": 5.572, "c": 8.723}, "sites": [["Li", "2a", 0, 0, 0], ["Ge", "2b", 0, 0, 0.5], ["B", "2c", 0, 0.5, 0.25], ["S", "8g", 0.2017, 0.2728, 0.3572]]}}, "values": {"formation_energy_eV_per_atom": -0.704, "energy_above_hull_meV_per_atom": 3, "cohesive_energy_eV_per_atom": 4.06, "band_gap_eV": 2.98, "gap_is_direct": false, "least_direct_gap_eV": 3.3, "density_g_per_cm3": 2.72, "volume_Å3_per_atom": 19.1, "magnetic_order": "none", "dimensions_of_bonding": 3, "is_polar": false, "nearest_neighbours_Å": {"B–S": 1.93, "Ge–S": 2.24, "Li–S": 2.43}, "neighbours": {"Li": "4 S at 2.43 Å [LiS₄ tetrahedron, angles 105 to 120°]", "Ge": "4 S at 2.24 Å [GeS₄ tetrahedron, angles 107 to 114°]", "B": "4 S at 1.93 Å", "S": "1 B at 1.93 Å, 1 Ge at 2.24 Å and 1 Li at 2.43 Å"}, "shortest_distances_of_other_pairs_Å": {"Li–Ge": 3.93}, "lowest_mixture_of_other_formulas": [{"formula": "Li5B7S13", "space_group": "Cc", "share_of_atoms": 0.51, "formation_energy_eV_per_atom": -0.849, "structure_is_from": "the Materials Project"}, {"formula": "GeS2", "space_group": "P2_1/c", "share_of_atoms": 0.367, "formation_energy_eV_per_atom": -0.402, "structure_is_from": "the Materials Project"}, {"formula": "Li2GeS3", "space_group": "Cmc2_1", "share_of_atoms": 0.122, "formation_energy_eV_per_atom": -1.029, "structure_is_by_analogy": true}], "energy_above_that_mixture_meV_per_atom": 3}, "notes_on_the_results": {"notes": ["Through its 4 S, Li shares corners with 4 Ge and 4 B. Through its 4 S, Ge shares corners with 4 Li and 4 B. Through its 4 S, B shares corners with 4 Li and 4 Ge.", "The formation energy is relative to bcc Li, diamond Ge, α-rhombohedral B and orthorhombic S₈.", "The relaxed crystal is itself among the listed phases, one from OQMD.", "No moments survive from a start with parallel spins.", "The band gap is indirect, from Γ to the zone-boundary point k = (0, 0, 1). The least direct gap lies at a point near k = (0.18, 0, 1). Here k is in the reciprocal axes of the conventional cell."]}, "run_times": {"relaxation_and_ground_state": ["The learned potential PET-MAD, first guess at the structure, which DFT may not use (7 atoms): 17 s on 4 vCPUs (AMD EPYC).", "r²SCAN single point, 2 runs (7 atoms): 9 s (4×4×4 k-mesh, spin-polarised) and 9 s (300 k-points) on 4 vCPUs (Intel Xeon).", "r²SCAN relaxation (7 atoms, 4×4×4 k-mesh, 5 steps): 12 s on 4 vCPUs (Intel Xeon).", "r²SCAN single point with band energies, 2 runs (7 atoms, 4×4×4 k-mesh): 7 s (bands at 16 k-points) and 11 s (bands at 80 k-points) on 4 vCPUs (Intel Xeon).", "Together these used 4.3 vCPU-minutes."]}}